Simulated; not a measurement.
{"formula": "BiOF", "space_group": "Pnma", "property": "relaxed structure and formation energy", "method": {"name": "r²SCAN+rVV10", "program": "dft", "known_error": "On crystals of molecules or chains in our tests, it missed measured formation enthalpies by 0.07 eV per atom and volumes by 3% on average; but in 131 F-rich crystals, r²SCAN+rVV10, mostly without a U, made every volume smaller than the measured one, by 6% on average. Its competing phases and elements may have used any of our builds. Put on one zero, their energies agreed within 0.13 meV per atom in nine of ten, but about one magnetic run in fifty ended in another state."}, "notes": ["A learned potential took the relaxation's first steps, and DFT finished it. No distortion of lower symmetry was looked for, except any that an order of spins or orbitals brings, so the crystal may be unstable against one.", "The values with spin–orbit coupling rest on a further run, with no atom moved. All the others leave it out. In our tests on four compounds of Pb, formation energies lay 0.12 eV per atom below measured enthalpies on average without the coupling, and 0.03 below with it.", "The hull is built from a list of measured and predicted phases of these elements, in the same method. Most of those were relaxed by a learned potential and then loosely by DFT, which in a few left the potential's cell as it was.", "Without spin–orbit coupling, which lowers free atoms of Tl, Pb, Bi and Po, the cohesive energy is too high.", "The formation energy is relative to rhombohedral Bi, O₂ molecules and F₂ molecules.", "Without spin–orbit coupling, a wide gap in r²SCAN+rVV10 of an oxide of Bi is typically within about 10% of the measured edge of absorption.", "With spin–orbit coupling a gap in r²SCAN+rVV10 is usually too narrow, so it needn't be nearer the real one than the gap without."], "values": {"formation_energy_eV_per_atom": -1.998, "energy_above_hull_meV_per_atom": 14, "cohesive_energy_eV_per_atom": 4.09, "band_gap_eV": 3.85, "gap_is_direct": false, "least_direct_gap_eV": 3.89, "density_g_per_cm3": 9.49, "volume_Å3_per_atom": 14.23, "magnetic_order": "none", "formation_energy_with_spin_orbit_eV_per_atom": -1.838, "band_gap_with_spin_orbit_eV": 3.39, "least_direct_gap_with_spin_orbit_eV": 3.45, "dimensions_of_bonding": 1, "is_polar": false, "nearest_neighbours_Å": {"Bi–O": 2.23, "Bi–F": 2.37}, "neighbours": {"Bi": "4 O (1 at 2.23, 2 at 2.24 and 1 at 2.69 Å) and 5 F (1 at 2.37, 2 at 2.80 and 2 at 2.83 Å)", "O": "4 Bi (1 at 2.23, 2 at 2.24 and 1 at 2.69 Å)", "F": "5 Bi (1 at 2.37, 2 at 2.80 and 2 at 2.83 Å)"}, "shortest_distances_of_other_pairs_Å": {"Bi–Bi": 3.56}, "lowest_mixture_of_other_formulas": [{"formula": "Bi7O5F11", "space_group": "C2", "share_of_atoms": 0.697, "formation_energy_eV_per_atom": -2.255, "structure_is_from": "the Materials Project"}, {"formula": "Bi2O3", "space_group": "P2_1/c", "share_of_atoms": 0.303, "formation_energy_eV_per_atom": -1.346, "structure_is_from": "the Materials Project"}], "energy_above_that_mixture_meV_per_atom": -19}, "measured": ["Measured on BiOF (P4/nmm): band gap 3.4 eV.", "Measured on BiOF (P4/nmm): band gap 3.64 eV.", "Measured on BiOF (P4/nmm): band gap 3.6 eV (direct).", "Measured on BiOF (E0_1 type, P4/nmm): density 9.1 g/cm³.", "Measured on BiOF (zavaritskite, P4/nmm): density 9 g/cm³ (measured specific gravity).", "Measured on BiOF (P4/nmm): volume 14.66 Å³/atom (diffraction).", "Measured on BiOF (P4/nmm): volume 14.57 Å³/atom (diffraction)."], "structure": {"cell": {"a": 6.227, "b": 3.742, "c": 7.329}, "sites": [["Bi", "4c", 0.2194, 0.25, 0.0888], ["O", "4c", 0.3626, 0.25, 0.4353], ["F", "4c", 0.4519, 0.25, 0.8328]], "relaxed_in": "r²SCAN+rVV10", "before_relaxation": {"source": "a calculated one from the Materials Project", "space_group": "Pnma", "cell": {"a": 6.377, "b": 3.792, "c": 7.389}, "sites": [["Bi", "4c", 0.2198, 0.25, 0.0864], ["O", "4c", 0.3629, 0.25, 0.4317], ["F", "4c", 0.4572, 0.25, 0.8392]]}}, "notes_on_the_results": {"notes": ["Through its 4 O and 5 F, Bi shares faces with 4 Bi, edges with 8 Bi, and corners with 4 Bi.", "The strongest bonds, judged by their lengths, form chains, and the shortest contact between those is Bi–O at 2.69 Å.", "The crystal lies 14 meV per atom above another structure of this formula, a measured one (COD 1008842) in space group P4/nmm. That structure has a formation energy of −2.012 eV per atom and 14.3 Å³ per atom, and is listed with 6 atoms in its primitive cell. On its own mesh of k-points, that structure's gap is 3.8 eV in r²SCAN+rVV10.", "No moments survive from a start with parallel spins.", "The band gap is indirect, from a point near k = (0, 0.31, 0) to a point near k = (0.37, 0, 0.33). The least direct gap lies at a point near k = (0.37, 0, 0.33). Here k is in the reciprocal axes of the conventional cell."]}, "run_times": {"relaxation_and_ground_state": ["The learned potential PET-MAD, first guess at the structure, which DFT may not use (12 atoms): 13 s on 4 vCPUs (AMD EPYC).", "r²SCAN+rVV10 single point, 2 runs (12 atoms): 6 s (32 k-points) and 12 s (48 k-points, spin-polarised) on 4 vCPUs (AMD EPYC).", "r²SCAN+rVV10 relaxation (12 atoms, 48 k-points, 9 steps): 18 s on 4 vCPUs (AMD EPYC).", "r²SCAN+rVV10 relaxation (12 atoms, 224 k-points, 2 steps): 7 s on 16 vCPUs (AMD EPYC).", "r²SCAN+rVV10 single point with band energies (12 atoms, 48 k-points, bands at 89 k-points): 7 s on 16 vCPUs (AMD EPYC).", "r²SCAN+rVV10 single point with band energies, 2 runs (12 atoms, 48 k-points): 9 s (bands at 27 k-points) and 11 s (bands at 34 k-points) on 4 vCPUs (AMD EPYC).", "r²SCAN+rVV10+SOC single point with band energies, 2 runs (12 atoms, 32 k-points): 8 s (bands at 14 k-points) and 11 s (with a search for the band edges over many further k-points) on 16 vCPUs (AMD EPYC).", "Together these used 13 vCPU-minutes."]}}